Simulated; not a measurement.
{"step": "dmap* → CH3N(CH3)CHCH(CH3)O* + H*", "abbreviations": {"dmap": "1-dimethylamino-2-propoxide, C5H12NO"}, "face": "NiSi₂(111)", "about": "Part of a network of reactions for the thermal atomic layer deposition of NiSi2 on itself. The slab was cut from the crystal at rev-vdW-DF2's lattice (a = 5.437 Å), and is 10.9 Å thick, with its lowest 50% of atoms held and Si outermost. In rev-vdW-DF2 it had the lowest surface energy of 18 endings of 9 low-index faces that aren't polar, each in its smallest cell, at chemical potentials midway between those of the film's equilibria with its two neighbouring solids. In rev-vdW-DF2's tests of this slab with Cl, CO and an adatom, a finer k-mesh than the energies' moved an energy of adsorption by up to 0.02 eV (2.5%), a wider cell (where the site was the same) by 0.009 eV (1.1%), and more held layers by 0.01 eV (1.2%), where the percentages are of those energies' mean size.", "method": "Plane-wave PAW DFT in our DFT code. rev-vdW-DF2 made the structures and vibrations, from starts that learned potentials proposed, and r²SCAN+rVV10, optB88-vdW and RPBE are single points on those structures. optB88-vdW is close kin to rev-vdW-DF2, so their agreement shows little, and RPBE has no dispersion, so it binds large fragments too weakly. A star marks what is adsorbed. Each fragment is alone in its cell on a clean face, where a film that grows is crowded and rough. Energies are electronic, with no zero-point energy unless they say so. The slab is Ni36Si72, with its lowest 54 atoms held, in a cell of 1.15 nm² by 30 Å, with a dipole correction. Its k-mesh is 2×2 shifted for structures and 3×3 shifted for energies, which are extrapolated from a Gaussian smearing of 0.2 eV. Each energy had a search for lower electronic states. rev-vdW-DF2's also tested for a magnet, and the other methods have spin only where it found one. Wavenumbers are with the slab held still, so by the reduced mass the stretch of a bond to one of its atoms is too low, by up to about half where that atom is much the lighter. Reactants and products are each at their lowest found, and apart, from runs that aren't among those timed here. Atoms count as bonded within 1.22 times the sum of their covalent radii plus 0.1 Å, and hollows of different stacking aren't told apart.", "search": "The learned potential PET-MAD began 18 scans and 40 guesses with the bonds half made, and refined the lowest, which it also tried at 24 other places. Another learned potential climbed from 32 copies of the lowest tops. DFT tried 3 of the lowest paths, and a lower one may exist. Moves between sites and conformers are taken to be faster than the step. One calculator jumped between all these structures, which is the likely cause of any warning on its trajectory's energy.", "known_errors": ["Against 15 barriers of small molecules on Ru, Rh, Ir and NiAl, derived from measurements (three are those of functionals that match molecular beams, one of them RPBE), the mean absolute error was 0.41 eV (46% of the mean size) in rev-vdW-DF2, 0.50 (55%) in r²SCAN+rVV10, 0.35 (39%) in optB88-vdW and 0.16 (18%) in RPBE. On average rev-vdW-DF2 put the 7 from the gas 0.56 eV (77%) too low, the 5 splittings on the surface 0.29 eV (31%) too low and the 3 recombinations 0.28 eV (22%) too high. In rev-vdW-DF2, 29 differences between them of over 0.2 eV (0.87 on average) were 58% off, and 86% had the right sign. So rev-vdW-DF2 missed our pass mark (0.2 eV and 25%, with differences under 50% off and 85% right in sign). RPBE met it. Trends between faces are barely tested. No measured case had a halogen, a precursor or a large ligand, or was on Mo or a silicide.", "A random 162 steps were searched again on PET-MAD alone, about three times as hard and from another seed. In rev-vdW-DF2 its top was over 0.1 eV lower (about 14% of a typical barrier) in 24, and that much higher in 11. Only 10 of the lower ones were converged saddles that lead to the products, and those were at most 0.5 eV lower.", "As a test of the program alone, VASP made r²SCAN+rVV10 single points on the same structures for 1099 steps of smaller fragments without spin. Its barriers differed from our DFT code's by a mean 0.004 eV (0.6% of their mean size), and by at most 0.03."], "outcome": "The top is a saddle that was converged on DFT's forces, with a negative curvature along its mode. DFT relaxations from its two sides gave the structures before and after it. Those could stop at 0.05 eV/Å, so either may be a shelf and no true minimum.", "top_above_the_reactants_eV": {"rev-vdW-DF2": 1.4, "r²SCAN+rVV10": 1.5, "optB88-vdW": 1.38, "RPBE": 1.07, "range": "0.43 eV, 32% of their mean size (0.12 eV without RPBE)"}, "reaction_energy_eV": {"rev-vdW-DF2": 0.61, "r²SCAN+rVV10": 0.58, "optB88-vdW": 0.56, "RPBE": 0.48, "range": "0.13 eV, 23% of their mean size (0.05 eV without RPBE)", "signs": "agree"}, "rates": {"about": "By transition-state theory, at kT/h over the highest in free energy of the top and the two sides, with no tunnelling, diffusion or count of equivalent paths. Where two fragments meet, a constant is per site, and is to be multiplied by both coverages. The adsorbate's atoms vibrate harmonically on a rigid slab, with imaginary modes and those under 50 cm⁻¹ raised to that, which understates the entropy of what is loosely bound.", "°C": [200, 300, 400], "forward": {"rev-vdW-DF2_zero_point_change_to_the_top_eV": -0.19, "rev-vdW-DF2_prefactor_over_the_top_at_300_°C_per_s": "9.4e+13", "log10_rate_constant_per_s": {"rev-vdW-DF2": [1.0, 3.3, 5.0], "r²SCAN+rVV10": [0.0, 2.5, 4.3], "optB88-vdW": [1.2, 3.6, 5.2], "RPBE": [4.5, 6.3, 7.5], "range": [4.5, 3.8, 3.2], "range_without_RPBE": [1.2, 1.1, 0.9]}}, "backward": {"rev-vdW-DF2_zero_point_change_to_the_top_eV": -0.02, "rev-vdW-DF2_prefactor_over_the_top_at_300_°C_per_s": "2.7e+13", "log10_rate_constant_per_s": {"rev-vdW-DF2": [5.1, 6.6, 7.6], "r²SCAN+rVV10": [3.8, 5.6, 6.8], "optB88-vdW": [4.9, 6.4, 7.5], "RPBE": [7.2, 8.4, 9.2], "range": [3.4, 2.8, 2.4], "range_without_RPBE": [1.3, 1.0, 0.8]}}}, "in_rev-vdW-DF2": {"apart": {"dmap*": "O to 1 Si; N to 1 Si", "CH3N(CH3)CHCH(CH3)O*": "O to 1 Si; C to 1 Si", "H*": "H to 1 Si"}, "along_the_path": {"before": {"eV_against_the_top_on_the_structures_mesh": -0.85, "parting_C8–H9_Å": 1.12, "bonded": "O to 1 Si"}, "top": {"eV_against_the_top_on_the_structures_mesh": 0.0, "parting_C8–H9_Å": 2.03, "bonded": "O to 1 Si; H to 1 Si"}, "after": {"eV_against_the_top_on_the_structures_mesh": -0.01, "parting_C8–H9_Å": 2.38, "bonded": "O to 1 Si; H to 1 Si"}}, "at_the_top": {"bonds_to_the_slab_Å": {"O7–Si(s)": [1.7], "H9–Si(s)": [1.56]}, "own_bonds_Å": {"C1–C5": 1.53, "C5–O7": 1.42, "C5–C8": 1.49, "C8–N11": 1.32, "N11–C12": 1.46, "N11–C16": 1.46}, "bader_charge_e": -0.87, "bader_charges_e": {"C1": 0.03, "C5": 0.53, "O7": -1.33, "C8": 0.53, "N11": -1.11, "C12": 0.33, "C16": 0.32}, "work_function_eV": {"clean": 4.74, "with_it": 3.04}, "largest_move_of_a_slab_atom_Å": 0.12, "wavenumbers_cm-1": "48i 45 61 80 95 122 132 143 185 191 231 306 315 339 403 443 539 562 648 691 764 833 873 937 1005 1034 1044 1070 1096 1117 1152 1198 1268 1337 1344 1364 1393 1395 1414 1425 1431 1432 1436 1452 1564 1701 2724 2861 2939 2942 3000 3006 3014 3017 3056 3077 3086", "structure_Å": "C1 0.00 0.00 3.56; H2 -0.33 0.81 4.23; H3 0.91 0.33 3.03; H4 0.24 -0.89 4.16; C5 -1.07 -0.32 2.51; H6 -0.66 -1.13 1.85; O7 -1.35 0.83 1.73; C8 -2.30 -0.92 3.12; H9 -2.94 -1.98 1.52; H10 -2.23 -1.96 3.45; N11 -3.37 -0.26 3.53; C12 -4.56 -1.01 3.93; H13 -5.32 -0.93 3.13; H14 -4.97 -0.59 4.86; H15 -4.31 -2.06 4.07; C16 -3.57 1.18 3.38; H17 -4.00 1.42 2.39; H18 -4.27 1.51 4.16; H19 -2.62 1.72 3.47; Si(s) -1.19 0.93 0.04; Si(s) -3.07 -2.32 0.00"}}, "run_times": ["a search for a fragment's poses with the learned potential PET-MAD (127 atoms): 1,721 s on 16 vCPUs (Intel Xeon).", "a search for a step's saddles with the learned potential PET-MAD (127 atoms): 2,042 s on 16 vCPUs (AMD EPYC).", "rev-vdW-DF2 search for a saddle and its ends in our DFT code, with the learned potential PET-MAD choosing the steps (127 atoms): 1,768 s on 16 vCPUs (Intel Xeon).", "rev-vdW-DF2 relaxation of a slab in our DFT code (108 atoms): 33 s on 16 vCPUs (AMD EPYC).", "rev-vdW-DF2 single point on a slab in our DFT code, with a search for lower electronic states, 3 runs (108 to 127 atoms): 26 to 450 s each on 16 vCPUs (AMD EPYC, Intel Xeon).", "r²SCAN+rVV10 single point on a slab in our DFT code, with a search for lower electronic states, 2 runs (108 to 127 atoms): 154 to 194 s each on 16 vCPUs (AMD EPYC).", "optB88-vdW single point on a slab in our DFT code, with a search for lower electronic states, 2 runs (108 to 127 atoms): 47 to 67 s each on 16 vCPUs (AMD EPYC).", "RPBE single point on a slab in our DFT code, with a search for lower electronic states, 2 runs (108 to 127 atoms): 34 to 84 s each on 16 vCPUs (AMD EPYC, Intel Xeon).", "searches for saddles and their ends with a learned potential, and not DFT (127 atoms): 19 s on one shared H100.", "rev-vdW-DF2 force constants of an adsorbate by finite differences in our DFT code, 4 runs (127 atoms): 548 to 892 s each on 16 vCPUs (AMD EPYC, Intel Xeon)."]}